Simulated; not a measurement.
{"formula": "Ag3PSe4", "space_group": "Pmn2_1", "property": "electric field gradients and quadrupole couplings", "method": {"name": "r²SCAN", "program": "dft", "known_error": "In our tests on 74 crystals, 83 quadrupole couplings of various elements lay typically 10% from the measured ones, and within 25% four times in five, though small ones can be far off."}, "notes": ["The gradients are for atoms at rest. Vzz is the tensor's principal value of largest size. A site's number counts its element's sites in the structure's order.", "The remaining notes are on the crystal's structure and ground state.", "r²SCAN puts Cu's and Ag's filled d levels too high, so such a compound's gap is typically 0.6 to 1.1 eV too narrow, and can close."], "caution": "The crystal's structure or ground state is in some doubt; see the notes after the results.", "structure": {"cell": {"a": 7.957, "b": 7.346, "c": 6.675}, "sites": [["Ag", "2a", 0, 0.1626, 0], ["Ag", "4b", 0.2045, 0.2793, 0.3771], ["P", "2a", 0, 0.7986, 0.4069], ["Se", "2a", 0, 0.0644, 0.5688], ["Se", "2a", 0, 0.811, 0.0736], ["Se", "4b", 0.225, 0.6372, 0.5024]], "relaxed_in": "r²SCAN", "starting_structure": "a calculated one from the Materials Project"}, "values": {"sites": {"Ag1": {"Vzz_1e21_V_per_m2": 9.72, "asymmetry": 0.13, "Vzz_axis": "at 88° to its shortest bond (to Se)"}, "Ag2": {"Vzz_1e21_V_per_m2": -7.62, "asymmetry": 0.71, "Vzz_axis": "at 13° to its shortest bond (to Se)"}, "P": {"Vzz_1e21_V_per_m2": -0.084, "asymmetry": 0.59}, "Se1": {"Vzz_1e21_V_per_m2": 44.3, "asymmetry": 0.37}, "Se2": {"Vzz_1e21_V_per_m2": 45.6, "asymmetry": 0.17}, "Se3": {"Vzz_1e21_V_per_m2": 41.8, "asymmetry": 0.46}}}, "ground_state": {"method": "r²SCAN", "program": "dft", "energy_above_hull_meV_per_atom": 2, "magnetic_order": "none"}, "notes_on_the_results": {"notes": ["By Löwdin's projections, Ag1's d orbitals hold 9.89 electrons, and dxy + dx²−y² − (dxz + dyz)/2 − dz² is 0.00, with z along the axis of Vzz; Ag2's d orbitals hold 9.89 electrons, and dxy + dx²−y² − (dxz + dyz)/2 − dz² is +0.03, with z along the axis of Vzz. These counts move charge from anions to cations, so they compare only between sites with like neighbours, and to about 0.03 electron. A positive imbalance makes Vzz more positive, but uneven p orbitals, which aren't counted, often outweigh it.", "The remaining notes are on the crystal's structure and ground state.", "The crystal's relaxation moved far from the starting structure."]}, "run_times": {"this_property": ["r²SCAN single point with electric field gradients (16 atoms, 120 k-points): 51 s on 4 vCPUs (Intel Xeon).", "r²SCAN single point (16 atoms, 120 k-points): 87 s on 4 vCPUs (Intel Xeon).", "Together these used 9.2 vCPU-minutes."]}}